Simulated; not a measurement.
{"formula": "AgFeP2O7", "space_group": "P2_1/c", "property": "altermagnetism and spin splitting", "method": {"name": "r²SCAN+U (U = 2.5 eV on Fe)", "program": "dft", "known_error": "Its classing of a given order agreed with a second analysis for all 137 antiferromagnets in our tests, and r²SCAN overstated the largest splitting by 40% in the one metal that we set against photoemission (Yang et al., arXiv:2405.12575)."}, "notes": ["A mean splitting is over a k-mesh with points where symmetry allows no splitting, which in our tests made it typically 5% too low, and can hide most of a small one.", "The search can miss an order that alternates from cell to cell, which would be no altermagnet. In our tests on 166 altermagnets that such a search had put below all other sorts of order, a missed one cut that lead by over 25% in a quarter of them, and lay below the altermagnet in two.", "The remaining notes are on the crystal's structure and ground state.", "In our tests on oxides, the gap in r²SCAN with a U missed measured ones by 0.5 eV on average, and was about as often too wide as too narrow.", "r²SCAN+U can choose the wrong magnetic order, or give one to a crystal that really has none."], "values": {"is_altermagnet": true, "largest_spin_moment_within_a_sphere_μB": 4.04, "wave_type": "d", "mean_splitting_in_the_top_1_eV_of_filled_states_eV": 0.006, "mean_splitting_in_the_bottom_1_eV_of_empty_states_eV": 0.002, "largest_splitting_in_those_filled_states_eV": 0.047, "is_clearly_below_other_sorts_of_order": false, "best_other_order_less_best_altermagnet_meV_per_magnetic_atom": 0.3}, "structure": {"cell": {"a": 7.362, "b": 8.016, "c": 9.606, "beta": 111.85}, "sites": [["Ag", "4e", 0.2009, 0.0259, 0.1841], ["Fe", "4e", 0.2405, 0.008, 0.7478], ["P", "4e", 0.1754, 0.7079, 0.9521], ["P", "4e", 0.4235, 0.2465, 0.0428], ["O", "4e", 0.0366, 0.5843, 0.8456], ["O", "4e", 0.141, 0.6114, 0.3962], ["O", "4e", 0.1879, 0.6973, 0.113], ["O", "4e", 0.311, 0.2094, 0.8785], ["O", "4e", 0.3133, 0.1336, 0.6028], ["O", "4e", 0.3821, 0.6536, 0.9446], ["O", "4e", 0.4887, 0.0892, 0.1393]], "relaxed_in": "r²SCAN+U (U = 2.5 eV on Fe)", "starting_structure": "a measured one from the Crystallography Open Database"}, "ground_state": {"method": "r²SCAN+U", "program": "dft", "energy_above_hull_meV_per_atom": 0, "magnetic_order": "antiferromagnetic"}, "notes_on_the_results": {"notes": ["In the calculated order, spins are parallel out to 4.93 Å, and opposed in all of the Fe–Fe pairs at 5.36 Å and in all at 5.53 Å. The real crystal's pattern can be another.", "It is an altermagnet, of d-wave type. No translation or inversion takes one spin's atoms to the other's, but a twofold screw rotation does. So the two spins' bands are split, with a sign that changes across two surfaces through Γ. Of the orders that were searched, the best that isn't an altermagnet lies within 0.5 meV per Fe of it, which is too close to rank. That compares the best order of each sort on the structure and k-points of the search's rougher runs, and so leaves out what each gains by relaxing. Some planes of its magnetic atoms lie 5.0 Å apart, and with the spins reversed in every other period across those it would be no altermagnet. With no atom moved, that order lies 7.3 meV per Fe higher. The energy that is given for the best other order counts that one too.", "The splittings leave out spin–orbit coupling, and are between each band and the same band of the other spin at its k-point. The largest splitting found in the top 1 eV of the filled states is 0.047 eV, between −0.22 and −0.17 eV from the valence top, at a point near k = (0.42, 0.2, −0.25). Bands are paired in order of energy, which understates a splitting where they cross. Here k is in the reciprocal axes of the conventional cell."]}, "run_times": {"this_property": ["r²SCAN+U single point, 2 runs (spin-polarised): 16 s (44 atoms, 24 k-points) and 28 s (88 atoms, 12 k-points) on 16 vCPUs (AMD EPYC)."]}}